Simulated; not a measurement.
{"material": "Fm-3m CoSi₂(111) on Pm-3m ZrRu(110)", "family": "joints between two conductors", "design": {"substrate": "ZrRu", "film": "CoSi2", "fit": 1}, "method": "One abrupt interface between two stoichiometric slabs in vacuum, at 0 K, with the film strained to the substrate. Each crystal was relaxed beforehand in r²SCAN+rVV10 in VASP. The learned potential PET-MAD ranked its faces and endings, and with D3 chose the arrangement, and but for a ferromagnet set the film's thinning and inner displacements and each slab's far face, which DFT holds as they are. r²SCAN+rVV10 in our DFT code (PAW, 480 eV, dipole correction) relaxed up to 6 Å on each side of the interface, and the same atoms of each slab alone, for up to three pairs of endings. The values are those of the pair with the highest work of separation less what its two cuts cost in the potential.", "check_against_measurements": {"summary": "The works were compared with published values for 30 pairs. The 6 pairs of solid elements, whose values rest on estimated surface energies, were 0.27 J/m² off (root mean square), but the 24 of a metal on a carbide, nitride or boride, mostly measured as liquid drops and then raised by 28% (the median by which the solid metals' calculated surface energies exceed their liquids' measured surface tensions), were 1.3 J/m² too high on average, and their differences hardly beat predicting none (1.15 against 1.26 J/m²). The work functions of 41 faces, nearly all of elements, were 0.31 eV off, and 0.11 eV too low on average. Works between other compounds, and the distance, are unchecked. About a fifth of the library was added after this comparison: most of its magnets, ordered alloys and semimetals, every crystal of over 24 atoms, and those with Pr, Nd or a noble gas.", "properties": {"work of separation": {"bar": "missed, with an error in a change of 1.18 J/m², against a bar of 0.45 and 1.44 for predicting no change", "least_change_taken_as_resolved": "1.45 J/m²"}, "contact potential": {"bar": "missed, with an error in a change of 0.41 eV, against a bar of 0.30 and 0.82 for predicting no change", "least_change_taken_as_resolved": "0.45 eV"}}}, "warnings": ["Nothing tests whether the two crystals would react, or whether this interface could be grown. Other faces, endings or oxygen contents can give very different values."], "substrate": {"formula": "ZrRu", "space_group": "Pm-3m", "lattice_lengths_A": [3.254, 3.254, 3.254], "face": "(110)", "cells_in_the_ending": 1, "outer_planes_before_relaxing": "ZrRu, ZrRu at 2.3 Å", "bare_work_function_eV": 4.32}, "film": {"formula": "CoSi2", "space_group": "Fm-3m", "lattice_lengths_A": [5.308, 5.308, 5.308], "face": "(111)", "cells_in_the_ending": 1, "outer_planes_before_relaxing": "Si, Co at 0.8 Å, Si at 1.5 Å", "bare_work_function_eV": 5.24}, "fit": "5 cells of CoSi₂(111) on 4 of ZrRu(110), with [1-21] along [001], in 59.9 Å² and 100 atoms; the film is strained by +0.1% and −1.9% in the plane and +0.8% along its normal", "values": {"work_of_separation_J_per_m2": 4.08, "shortest_distance_across_A": 2.33, "contact_potential_eV": 0.92}, "standard_errors": {}, "definitions": {"work_of_separation_J_per_m2": "The energy to part the interface into two relaxed slabs, with the film still strained.", "shortest_distance_across_A": "The shortest distance between an atom of the substrate and one of the film.", "contact_potential_eV": "The film's work function less the substrate's, on the bare faces that join."}, "search": ["the learned potential PET-MAD, with D3's dispersion, relaxed 32 placings, and has a work of separation of 4.31 J/m² for this one", "ZrRu ends, before relaxing and in one cell of its face, in ZrRu, ZrRu at 2.3 Å", "CoSi₂ ends, before relaxing and in one cell of its face, in Si, Co at 0.8 Å, Si at 1.5 Å"], "other_endings": [], "bonding": "shortest distance across 2.33 Å (Si–Ru, the film's atom first); contacts within 1.17 times their covalent radii and 0.7 Å of both atoms' shortest: Si–Ru 6.7 per nm² at 2.33–2.49 Å, Si–Zr 13.4 per nm² at 2.65–2.94 Å, Co–Zr 8.3 per nm² at 2.82–3.13 Å, Co–Ru 3.3 per nm² at 2.93 Å", "structure": {"cell_A": [[-6.508, 0.0, 0.0], [-3.254, -9.204, 0.0], [0.0, 0.0, 35.84]], "symbols": "Zr Ru Zr Ru Zr Ru Zr Ru Zr Ru Zr Ru Zr Ru Zr Ru Zr Ru Zr Ru Zr Ru Zr Ru Zr Ru Zr Ru Zr Ru Zr Ru Zr Ru Zr Ru Zr Ru Zr Ru Si Co Si Si Co Si Si Co Si Si Co Si Si Co Si Si Co Si Si Co Si Si Co Si Si Co Si Si Co Si Si Co Si Si Co Si Si Co Si Si Co Si Si Co Si Si Co Si Si Co Si Si Co Si Si Co Si Si Co Si", "substrate_atoms": 40, "positions_from_the_learned_potential_A": [[-6.5, -4.6, 7.01], [-4.87, -2.3, 7.25], [-6.5, -2.3, 9.32], [-4.88, -4.6, 9.34], [-6.51, -4.6, 11.66], [-4.88, -2.3, 11.66], [-6.5, -2.27, 13.95], [-4.89, -4.6, 13.99], [-6.6, -4.6, 16.25], [-4.86, -2.33, 16.2], [-3.25, -4.6, 7.01], [-1.62, -2.3, 7.25], [-3.25, -2.3, 9.32], [-8.14, -4.6, 9.34], [-3.25, -4.6, 11.66], [-1.63, -2.3, 11.66], [-3.27, -2.34, 13.98], [-1.64, -4.6, 13.98], [-3.24, -4.6, 16.52], [-1.57, -2.26, 16.09], [-6.5, -9.2, 7.01], [-4.87, -6.91, 7.25], [-6.5, -6.9, 9.32], [-1.63, -0.0, 9.34], [-6.51, -9.2, 11.66], [-4.88, -6.9, 11.66], [-6.49, -6.93, 13.95], [-4.88, -9.18, 13.98], [-3.26, -0.1, 16.34], [-4.86, -6.87, 16.21], [-9.76, -9.2, 7.01], [-8.13, -6.91, 7.25], [-3.25, -6.9, 9.32], [-4.88, -0.0, 9.34], [-3.25, -9.2, 11.66], [-8.14, -6.9, 11.66], [-3.26, -6.86, 13.98], [-4.88, -0.03, 13.98], [-3.26, -9.1, 16.34], [-8.08, -6.94, 16.09], [-9.4, -8.3, 28.83], [-7.24, -8.3, 28.2], [-5.08, -0.94, 27.4], [-7.23, -8.3, 25.9], [-5.08, -0.94, 25.11], [-9.44, -8.3, 24.32], [-5.07, -0.92, 22.82], [-9.44, -8.31, 21.99], [-7.3, -8.31, 21.2], [-2.95, -8.31, 19.72], [-7.33, -8.32, 18.81], [-5.12, -1.07, 18.29], [-2.89, -0.94, 28.83], [-0.73, -0.94, 28.2], [-1.83, -2.78, 27.4], [-0.72, -0.94, 25.9], [-1.83, -2.78, 25.11], [-2.93, -0.94, 24.32], [-1.84, -2.76, 22.81], [-2.93, -0.92, 21.98], [-0.79, -0.92, 21.2], [-2.95, -0.92, 19.72], [-0.83, -0.91, 18.8], [-1.83, -2.84, 18.31], [-2.89, -4.62, 28.83], [-7.24, -4.62, 28.2], [-8.34, -6.46, 27.4], [-7.23, -4.62, 25.9], [-8.33, -6.46, 25.11], [-2.93, -4.62, 24.32], [-8.35, -6.47, 22.81], [-2.96, -4.61, 22.05], [-7.29, -4.62, 21.35], [-2.9, -4.61, 19.82], [-7.26, -4.61, 19.1], [-8.33, -6.38, 18.31], [-6.14, -2.78, 28.83], [-3.99, -2.78, 28.2], [-5.08, -4.62, 27.4], [-3.98, -2.78, 25.9], [-5.08, -4.62, 25.11], [-6.18, -2.78, 24.32], [-5.11, -4.61, 22.81], [-6.19, -2.74, 22.03], [-4.03, -2.77, 21.25], [-6.2, -2.73, 19.78], [-3.99, -2.82, 18.94], [-5.16, -4.62, 18.45], [-6.14, -6.46, 28.83], [-3.99, -6.46, 28.2], [-5.08, -8.3, 27.4], [-3.98, -6.46, 25.9], [-5.08, -8.3, 25.11], [-6.18, -6.46, 24.32], [-5.07, -8.31, 22.82], [-6.19, -6.49, 22.03], [-4.03, -6.46, 21.25], [-6.19, -6.49, 19.79], [-3.98, -6.41, 18.95], [-5.12, -8.15, 18.3]], "relaxed_positions_A": [[-6.5, -4.6, 7.01], [-4.87, -2.3, 7.25], [-6.5, -2.3, 9.32], [-4.88, -4.6, 9.34], [-6.51, -4.6, 11.66], [-4.88, -2.3, 11.66], [-6.5, -2.29, 13.94], [-4.88, -4.6, 13.98], [-6.6, -4.6, 16.27], [-4.87, -2.35, 16.19], [-3.25, -4.6, 7.01], [-1.62, -2.3, 7.25], [-3.25, -2.3, 9.32], [-8.14, -4.6, 9.34], [-3.25, -4.6, 11.66], [-1.63, -2.3, 11.66], [-3.27, -2.34, 13.97], [-1.63, -4.6, 13.94], [-3.25, -4.61, 16.48], [-1.56, -2.25, 16.09], [-6.5, -9.2, 7.01], [-4.87, -6.91, 7.25], [-6.5, -6.9, 9.32], [-1.63, -0.0, 9.34], [-6.51, -9.2, 11.66], [-4.88, -6.9, 11.66], [-6.5, -6.92, 13.94], [-4.88, -9.19, 13.95], [-3.26, -0.1, 16.31], [-4.87, -6.86, 16.19], [-9.76, -9.2, 7.01], [-8.13, -6.91, 7.25], [-3.25, -6.9, 9.32], [-4.88, -0.0, 9.34], [-3.25, -9.2, 11.66], [-8.14, -6.9, 11.66], [-3.27, -6.87, 13.97], [-4.88, -0.02, 13.94], [-3.26, -9.1, 16.31], [-8.07, -6.96, 16.09], [-9.39, -8.29, 28.86], [-7.23, -8.29, 28.23], [-5.07, -0.93, 27.43], [-7.22, -8.29, 25.92], [-5.07, -0.92, 25.13], [-9.43, -8.28, 24.34], [-5.07, -0.92, 22.83], [-9.44, -8.31, 22.01], [-7.29, -8.3, 21.22], [-2.93, -8.3, 19.74], [-7.32, -8.33, 18.82], [-5.12, -1.06, 18.29], [-2.88, -0.92, 28.86], [-0.72, -0.93, 28.23], [-1.82, -2.77, 27.43], [-0.71, -0.92, 25.92], [-1.82, -2.76, 25.13], [-2.92, -0.92, 24.34], [-1.83, -2.75, 22.83], [-2.93, -0.91, 22.01], [-0.78, -0.91, 21.22], [-2.93, -0.93, 19.74], [-0.82, -0.9, 18.82], [-1.79, -2.86, 18.33], [-2.88, -4.61, 28.86], [-7.23, -4.61, 28.23], [-8.33, -6.45, 27.43], [-7.22, -4.6, 25.92], [-8.33, -6.44, 25.13], [-2.92, -4.6, 24.34], [-8.34, -6.47, 22.83], [-2.94, -4.61, 22.07], [-7.27, -4.61, 21.37], [-2.87, -4.61, 19.81], [-7.22, -4.61, 19.12], [-8.3, -6.37, 18.33], [-6.13, -2.76, 28.86], [-3.98, -2.77, 28.23], [-5.07, -4.61, 27.43], [-3.97, -2.76, 25.92], [-5.07, -4.6, 25.13], [-6.17, -2.76, 24.34], [-5.1, -4.61, 22.84], [-6.18, -2.74, 22.04], [-4.01, -2.77, 21.26], [-6.18, -2.72, 19.79], [-3.96, -2.81, 18.93], [-5.13, -4.62, 18.47], [-6.13, -6.45, 28.86], [-3.98, -6.45, 28.23], [-5.07, -8.29, 27.43], [-3.97, -6.44, 25.92], [-5.07, -8.29, 25.13], [-6.17, -6.44, 24.34], [-5.07, -8.3, 22.83], [-6.18, -6.48, 22.04], [-4.01, -6.45, 21.27], [-6.18, -6.5, 19.79], [-3.96, -6.42, 18.94], [-5.12, -8.17, 18.3]], "largest_force_eV_per_A": 0.015}, "run_times": ["structure search with the learned potential PET-MAD and D3 (100 atoms): 116 s on 16 vCPUs (AMD EPYC).", "r²SCAN+rVV10 relaxation of a slab in our DFT code, 3 runs (40 to 100 atoms): 94 to 385 s each on 16 vCPUs (AMD EPYC, Intel Xeon).", "r²SCAN+rVV10 single point of a slab in our DFT code, 3 runs (40 to 100 atoms): 31 to 284 s each on 16 vCPUs (AMD EPYC, Intel Xeon)."]}